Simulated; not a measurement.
{"formula": "KRhO3", "space_group": "R-3", "property": "relaxed structure and formation energy", "method": {"name": "r²SCAN", "program": "dft", "known_error": "On oxides and halides in our tests, it missed measured formation enthalpies by 0.07 eV per atom and volumes by 1% on average. Its competing phases and elements may have used any of our builds. Put on one zero, their energies agreed within 0.13 meV per atom in nine of ten, but about one magnetic run in fifty ended in another state."}, "notes": ["A learned potential took the relaxation's first steps, and DFT finished it. No distortion of lower symmetry was looked for, except any that an order of spins or orbitals brings, so the crystal may be unstable against one.", "The hull is built from a list of measured and predicted phases of these elements, in the same method. Most of those were relaxed by a learned potential and then loosely by DFT, which in a few left the potential's cell as it was.", "In our tests the cohesive energies of 22 transition metals missed by 0.4 eV per atom on average, and a compound carries its elements' errors in proportion.", "The formation energy is relative to bcc K, fcc Rh and O₂ molecules.", "The calculation leaves out spin–orbit coupling, which is strong on Rh, and can change or remove the moments, and with them the order and any gap.", "r²SCAN can choose the wrong magnetic order, or give one to a crystal that really has none."], "caution": "Some of these results are doubtful; see the notes after them.", "values": {"formation_energy_eV_per_atom": -1.101, "energy_above_hull_meV_per_atom": 44, "cohesive_energy_eV_per_atom": 4.06, "band_gap_eV": 0.21, "gap_is_direct": false, "least_direct_gap_eV": 0.31, "density_g_per_cm3": 4.37, "volume_Å3_per_atom": 14.44, "magnetic_order": "antiferromagnetic", "kind_of_order_is_decided_in_this_method": true, "net_moment_μB_per_formula_unit": 0.0, "dimensions_of_bonding": 3, "is_polar": false, "nearest_neighbours_Å": {"Rh–O": 1.95, "K–O": 2.55}, "neighbours": {"K": "6 O (3 at 2.55 and 3 at 2.84 Å) [3 more O at 3.45 Å]", "Rh": "6 O at 1.95 Å [RhO₆ octahedron, angles 76 to 104°]", "O": "2 Rh at 1.95 Å (104° apart) and 2 K at 2.55 and 2.84 Å"}, "shortest_distances_of_other_pairs_Å": {"Rh–Rh": 3.07, "K–K": 3.22, "K–Rh": 3.45}, "lowest_mixture_of_other_formulas": [{"formula": "K2Rh3O7", "space_group": "Pnma", "share_of_atoms": 0.8, "formation_energy_eV_per_atom": -1.196, "structure_is_by_analogy": true}, {"formula": "KO2", "space_group": "Immm", "share_of_atoms": 0.2, "formation_energy_eV_per_atom": -0.945, "structure_is_by_analogy": true}], "energy_above_that_mixture_meV_per_atom": 44}, "structure": {"cell": {"a": 5.316, "c": 17.695}, "sites": [["K", "6c", 0, 0, 0.1393], ["Rh", "6c", 0, 0, 0.3342], ["O", "18f", 0.0024, 0.4065, 0.9382]], "relaxed_in": "r²SCAN", "before_relaxation": {"source": "a calculated one from the Alexandria database", "space_group": "R-3", "cell": {"a": 5.42, "c": 17.895}, "sites": [["K", "6c", 0, 0, 0.1368], ["Rh", "6c", 0, 0, 0.3344], ["O", "18f", 0.0029, 0.4097, 0.938]]}}, "notes_on_the_results": {"notes": ["Through its 6 O, Rh shares edges with 3 Rh. That count leaves out K.", "Learned potentials relaxed some other structures of this formula and put them higher, and DFT didn't calculate them. The nearest is in space group Pm-3m, and is estimated to lie about 135 meV per atom higher.", "The relaxed crystal is itself among the listed phases, one from Alexandria.", "The band gap is indirect, from a point near k = (0.33, 0.33, 0.29) to a point near k = (0, 0, 1.12). The least direct gap lies at the zone-boundary point k = (0, 0, 1.5). Here k is in the reciprocal axes of the conventional cell.", "Without a U, the gap in r²SCAN of a compound with moments on an open d shell can be several times too narrow."]}, "run_times": {"relaxation_and_ground_state": ["The learned potential PET-MAD, first guess at the structure, which DFT may not use (10 atoms): 15 s on 4 vCPUs (AMD EPYC).", "r²SCAN single point, 8 runs (10 atoms): from 4 s (200 k-points, light settings) to 11 s (245 k-points, spin-polarised) on 4 vCPUs (AMD EPYC), summing to 55 s.", "r²SCAN single point, 7 runs: from 5 s (20 atoms, 98 k-points, spin-polarised, light settings) to 10 s (20 atoms, 100 k-points, spin-polarised, light settings) on 16 vCPUs (AMD EPYC), summing to 53 s.", "r²SCAN relaxation, 5 runs (10 atoms): from 4 s (245 k-points, 5 steps) to 10 s (245 k-points, spin-polarised, 6 steps) on 16 vCPUs (AMD EPYC), summing to 38 s.", "r²SCAN single point with band energies, 3 runs (10 atoms, 245 k-points, spin-polarised): from 5 s (bands at 25 k-points) to 10 s (bands at 140 k-points) on 16 vCPUs (AMD EPYC), summing to 20 s.", "Together these used 34 vCPU-minutes."]}}